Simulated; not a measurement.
{"formula": "NaTl2VCl6", "space_group": "C2/m", "property": "effective masses", "method": {"name": "r²SCAN+U+rVV10 without spin–orbit coupling or phonons, as the bare bands' conductivity masses, averaged over each edge's carriers at 300 K", "program": "The DFT code and BoltzTraP2 26.3.1"}, "notes": ["A carrier's mass is the harmonic mean over directions.", "The distance to the next band is the least at one k-point, among the states within 0.1 eV of the edge.", "The moments are held in their order, which a real crystal may have lost at 300 K. Another order, even of nearly the same energy, can halve or double a heavy mass.", "Values are capped at 50 mₑ. A heavier mass is only rough, and the interpolation's noise can make it far too light.", "These masses can depend strongly on the U, and with the same U two codes differed by a quarter in one of our tests. Real carriers in such a crystal may hop as small polarons, which are left out.", "The remaining notes are on the crystal's structure and ground state.", "In our tests on five chlorides and bromides, the gap in r²SCAN with a U was up to 1.5 eV too narrow.", "r²SCAN+U+rVV10 can choose the wrong magnetic order, or give one to a crystal that really has none.", "With a U, an order of the d orbitals can distort a crystal far more than it really does."], "caution": "Some of these results are doubtful; see the notes after them.", "structure": {"cell": {"a": 11.993, "b": 6.884, "c": 6.526, "beta": 90.65}, "sites": [["Na", "2a", 0, 0, 0], ["Tl", "4i", 0.3326, 0, 0.6712], ["V", "2c", 0, 0, 0.5], ["Cl", "4i", 0.1633, 0, 0.2893], ["Cl", "8j", 0.0813, 0.2453, 0.7127]], "relaxed_in": "r²SCAN+U+rVV10 (U = 1 eV on V)", "starting_structure": "a calculated one, made by putting other elements into a structure from the Materials Project or the Crystallography Open Database and relaxing it with the learned potential PET-OMat"}, "values": {"electron_mass_mₑ": 12, "electron_masses_by_direction_mₑ": {"along b": 4.0, "along [101]": "over 50", "at 27° from c": "over 50"}, "electron_density_of_states_mass_mₑ": 9.5, "effective_density_of_conduction_states_at_300_K_per_cm3": 7.4e+20, "distance_to_the_next_conduction_band_of_its_spin_eV": 1.19, "hole_mass_mₑ": 5.4, "hole_masses_by_direction_mₑ": {"along b": 1.8, "at 19° from c": "over 50", "at 19° from the normal to the bc plane": "over 50"}, "hole_density_of_states_mass_mₑ": 9.1, "effective_density_of_valence_states_at_300_K_per_cm3": 6.9e+20, "distance_to_the_next_valence_band_of_its_spin_eV": 0.09}, "ground_state": {"method": "r²SCAN+U+rVV10", "program": "dft", "energy_above_hull_meV_per_atom": 19, "magnetic_order": "antiferromagnetic"}, "notes_on_the_results": {"notes": ["Electrons: 4.02 mₑ along b, 150 along [101] and 410 at 27° from c, with a harmonic mean of 11.6. Their density-of-states mass, with all bands and valleys, is 9.52 mₑ. At the edge's own wavevector, the next band of its spin lies 1.19 eV higher. Among the states within 0.1 eV of the edge, that vertical distance is no smaller.", "Holes: 1.83 mₑ along b, 280 at 19° from c and 630 at 19° from the normal to the bc plane, with a harmonic mean of 5.44. Their density-of-states mass, with all bands and valleys, is 9.11 mₑ. At the edge's own wavevector, the next band of its spin lies 0.14 eV lower. Among the states within 0.1 eV of the edge, that vertical distance falls to about 0.09 eV.", "The gap of these bands, 1.52 eV, is well under HSE06's, 2.87, but HSE06 can overstate the gaps of such compounds, so either may be the nearer.", "The magnetic cell is twice as large as the crystal's primitive cell. That folds the bands, so the next band can be the same one, brought from another wavevector.", "The remaining notes are on the crystal's structure and ground state.", "The crystal's relaxation began in space group P-3m1 with 10 atoms in the primitive cell, and didn't keep that symmetry.", "The crystal lies 19 meV per atom above another structure of this formula, one from Alexandria in space group R-3."], "on_the_method": {"known_error": "We have no test on magnets or on bands as narrow as its electrons' and holes', whose masses depend strongly on the functional and the U, and whose real carriers often hop as small polarons."}}, "run_times": {"this_property": ["r²SCAN+U+rVV10 single point with band energies, 5 runs (20 atoms, 96 k-points, spin-polarised): from 21 s (bands at 1 k-point) to 84 s (bands at 320 k-points) on 16 vCPUs (AMD EPYC), summing to 4.4 min.", "BoltzTraP2, band interpolation and Boltzmann transport (20 atoms, 6 bands, 164 irreducible k-points): 2 s on 4 vCPUs (AMD EPYC).", "Together these used 70 vCPU-minutes."]}}